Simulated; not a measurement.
{"formula": "TaFe2", "space_group": "P6_3/mmc", "property": "relaxed structure and ground state", "method": {"name": "r²SCAN0", "program": "dft", "in_general": "The crystal is relaxed with density functional theory in a plane-wave PAW code, using r²SCAN0, a hybrid of r²SCAN with a quarter of exact exchange, with spin. DFT starts from a learned potential's guess (PET-MAD or PET-OMat) where that lies near the starting structure, and from the starting structure too where the guess goes far. A few collinear magnetic orders are tried wherever a moment survives, and the relaxation keeps the starting symmetry unless such an order lowers it. All this is at 0 K, for perfectly ordered crystals, without zero-point energy, spin–orbit coupling, a Hubbard U or long-range dispersion forces. Here r²SCAN relaxes each crystal first and searches its magnetic orders. r²SCAN0 then relaxes it again on a coarser k-mesh, and its energy is corrected to the usual mesh by the change that r²SCAN shows between the two. In HSE06, where we tested it, that leaves an error of about 2 meV per atom in an insulator, and up to 20 in a metal. Where both functionals give a crystal no moments and a gap of over 0.15 eV, and r²SCAN shows that the coarser mesh displaces its structure, that is corrected in the same way.", "caveats": ["In a magnetic alloy or element, r²SCAN0 has several states of the d orbitals, and one of lower symmetry may lie below this one. In our tests in HSE06 one did in four of eight such metals, by 0.04 to 0.21 eV per atom. Opposed spins can themselves lower the symmetry and reach such a state, so the difference between the two orders may be off by as much."]}, "notes": ["In a magnetic alloy or element, r²SCAN0 has several states of the d orbitals, and one of lower symmetry may lie below this one. In our tests in HSE06 one did in four of eight such metals, by 0.04 to 0.21 eV per atom. Opposed spins can themselves lower the symmetry and reach such a state, so the difference between the two orders may be off by as much.", "r²SCAN0 began from r²SCAN's result, and ran on a coarser k-mesh. Its energy is corrected to the usual mesh by the change that r²SCAN shows between the two, which in a metal leaves it uncertain by 5 to 20 meV per atom."], "values": {"volume_Å3_per_atom": 14.27, "density_g_per_cm3": 11.35, "formation_energy_eV_per_atom": -0.02, "band_gap_eV": 0.0, "magnetic_order": "ferrimagnetic", "net_spin_moment_μB_per_formula_unit": 4.98, "largest_atomic_spin_moment_μB": 3.2}, "structure": {"cell": {"a": 4.95, "c": 8.07}, "sites": [["Ta", "4f", "1/3", "2/3", 0.0603], ["Fe", "2a", 0, 0, 0], ["Fe", "6h", 0.8319, 0.6638, 0.25]], "relaxed_in": "r²SCAN0", "starting_structure": "a calculated one from the Materials Project", "before_relaxation": {"space_group": "P6_3/mmc", "cell": {"a": 4.865, "c": 7.906}, "sites": [["Ta", "4f", "1/3", "2/3", 0.0577], ["Fe", "2a", 0, 0, 0], ["Fe", "6h", 0.8307, 0.6614, 0.25]]}}, "notes_on_the_results": {"notes": ["Relaxed TaFe₂: space group P6_3/mmc, 12 atoms in the primitive cell, 14.27 Å³ per atom, 11.35 g/cm³", "Neighbours: Ta has 12 Fe (3 at 2.88, 3 at 2.90 and 6 at 2.91 Å) and 4 Ta (3 at 3.02 and 1 at 3.06 Å). Fe1 has 6 Fe at 2.48 Å and 6 Ta at 2.90 Å [icosahedron]. Fe2 has 6 Fe (2 at 2.45, 2 at 2.48 and 2 at 2.50 Å) and 6 Ta (2 at 2.88 and 4 at 2.91 Å) [icosahedron].", "Formation energy: −0.020 eV per atom, from bcc Ta (space group Im-3m) and ferromagnetic bcc Fe (space group Im-3m).", "Magnetism: ferrimagnetic, with a net moment of 4.98 μB per formula unit (μ₀M = 1.356 T). The moments within atomic spheres, whose radii are about 0.4 of each atom's shortest bond and so grow with it, are Ta −0.62, Fe1 3.17, Fe2 3.20 μB. r²SCAN searched the magnetic orders from ten collinear starts, and its best whose large Fe spins aren't parallel was then relaxed in r²SCAN0 too. In r²SCAN0 that lies 60 meV per Fe above the ferrimagnet that is given here, give or take 30 on these k-meshes. In r²SCAN itself, the best order with opposed spins lies 43 meV per Fe above parallel spins.", "r²SCAN had relaxed the crystal to 13.50 Å³ per atom.", "Band gap (r²SCAN0): none, so it is a metal."]}, "run_times": {"this_calculation": ["r²SCAN single point, 13 runs: from 6 s (12 atoms, 245 k-points, light settings) to 2.5 min (24 atoms, 160 k-points, spin-polarised, light settings) on 4 vCPUs, summing to 7.6 min.", "r²SCAN single point (24 atoms, 300 k-points, spin-polarised): 4 s on one H100 GPU.", "r²SCAN single point, 3 runs (spin-polarised): from 33 s (12 atoms, 600 k-points) to 64 s (24 atoms, 240 k-points) on 16 vCPUs (Intel Xeon), summing to 2.2 min.", "r²SCAN relaxation (12 atoms, 320 k-points, spin-polarised, 6 steps): 36 s on 4 vCPUs (Intel Xeon 6975P-C).", "r²SCAN relaxation, 2 runs (24 atoms, 128 k-points, spin-polarised): 4 s (6 steps) and 5 s (7 steps) on one H100 GPU.", "r²SCAN single point (12 atoms, 245 k-points, spin-polarised, light settings): 1.8 min on 4 vCPUs (Intel Xeon 6975P-C).", "r²SCAN0 single point, 4 runs (spin-polarised): from 4.7 min (12 atoms, 144 k-points) to 49 min (24 atoms, 72 k-points) on 32 vCPUs, summing to 1.7 h.", "r²SCAN0 relaxation, 2 runs (spin-polarised): 20 min (12 atoms, 144 k-points, 8 steps) and 3.7 h (24 atoms, 72 k-points, 12 steps) on 32 vCPUs.", "Together these used 186 vCPU-hours and 14 s of an H100."]}}